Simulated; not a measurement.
{"fragment": "PF3", "formula": "PF3", "face": "β-Mo₂N(001)", "about": "Part of a network of reactions for the thermal atomic layer deposition of Mo2N on itself. The slab was cut from the crystal at rev-vdW-DF2's lattice (a = 4.244, c = 7.987 Å), and is 10.3 Å thick, with its lowest 67% of atoms held and Mo and N outermost. In rev-vdW-DF2 it had the lowest surface energy of 12 endings with the film's own formula, of 8 low-index faces that aren't polar, each in its smallest cell. In rev-vdW-DF2's tests of this slab with Cl, CO and an adatom, a finer k-mesh than the energies' moved an energy of adsorption by up to 0.03 eV (1.3%), a wider cell (where the site was the same) by 0.01 eV (0.4%), and more held layers by 0.01 eV (0.6%), where the percentages are of those energies' mean size. In rev-vdW-DF2 3.5% of the bulk crystal's phonon modes are imaginary, down to 125i cm⁻¹, so it may distort, though this slab didn't. By that functional's static energies this ending would take up more N wherever the film is stable, so a lone fragment here binds to a face that would probably be partly covered. Vibrations are taken on a rigid slab, so by the reduced mass the stretch of a bond to one of its N, other than H's, can be a quarter or more too low. The film is taken to be this form of the crystal, though it may grow in another, or be amorphous.", "method": "Plane-wave PAW DFT. rev-vdW-DF2 made the structures and vibrations, from starts that learned potentials proposed, and r²SCAN+rVV10, optB88-vdW and RPBE are single points on those structures. optB88-vdW is close kin to rev-vdW-DF2, so their agreement shows little, and RPBE has no dispersion, so it binds large fragments too weakly. A star marks what is adsorbed. Each fragment is alone in its cell on a clean face, where a film that grows is crowded and rough. Energies are electronic, with no zero-point energy unless they say so. The slab is Mo72N36, with its lowest 72 atoms held, in a cell of 1.08 nm² by 27.5 Å, with a dipole correction. Its k-mesh is 2×2 shifted for structures and 3×3 shifted for energies, which are extrapolated from a Gaussian smearing of 0.2 eV. Each energy had a search for lower electronic states. rev-vdW-DF2's also tested for a magnet, and the other methods have spin only where it found one. Free molecules and solids were relaxed in rev-vdW-DF2 too, in cells and meshes of their own, and each method has one cutoff for them and the slab. Atoms count as bonded within 1.22 times the sum of their covalent radii plus 0.1 Å, and hollows of different stacking aren't told apart. Wavenumbers are with the slab held still, so by the reduced mass the stretch of a bond to one of its atoms is too low, by up to about half where that atom is much the lighter.", "search": "The learned potential PET-MAD relaxed 112 starts, which were made by docking it at random sites. It then tried 64 changes to the lowest. Another learned potential relaxed 144 more starts. DFT relaxed 5 of the proposed structures.", "known_errors": ["Against 9 binding energies of H, O and small molecules on Ru, Rh and Ir, derived from measurements, the mean absolute error was 0.33 eV (29% of the mean size) in rev-vdW-DF2, 0.49 (43%) in r²SCAN+rVV10, 0.33 (29%) in optB88-vdW and 0.29 (25%) in RPBE. In rev-vdW-DF2, all of them were too strong. RPBE's error is mostly that of NH₃ and two alkanes, which it binds too weakly or not at all. In rev-vdW-DF2, 7 differences between them of over 0.2 eV (0.61 on average) were 25% off, and 100% had the right sign. So rev-vdW-DF2 missed our pass mark (0.2 eV and 25%, with differences under 50% off and 85% right in sign). Trends between faces are barely tested. No measured case had a halogen, a precursor or a large ligand, or was on Mo or a compound.", "A random 75 early fragments were searched again, about three times as hard and from another seed. In rev-vdW-DF2 that found a state over 0.1 eV lower (3% of a mean formation energy) in 6 of them, by at most 0.8 eV. The larger ones among them had had about 50 to 65 starts on PET-MAD, where later ones have 112."], "first_starts_that_became_something_else_on_PET-MAD": {"PF* + 2 F*": 24, "PF2* + F*": 21, "3 F* + P*": 1}, "adsorption_energy_eV": {"reaction": "PF3(g) → PF3*", "rev-vdW-DF2": -1.49, "r²SCAN+rVV10": -1.83, "optB88-vdW": -1.49, "RPBE": -0.78, "range": "1.05 eV, 75% of their mean size (0.34 eV without RPBE)", "signs": "agree"}, "formation_energy_eV": {"reaction": "3 HF(g) + PH3(g) → PF3* + 3 H2(g)", "rev-vdW-DF2": -2.89, "r²SCAN+rVV10": -3.23, "optB88-vdW": -3.03, "RPBE": -1.79, "range": "1.44 eV, 53% of their mean size (0.34 eV without RPBE)", "signs": "agree"}, "desorption": {"about": "Whole, by detailed balance with an ideal gas, assuming that every collision sticks with no barrier, on 15 sites a nm². It may react sooner. The adsorbate's atoms vibrate harmonically on a rigid slab, with imaginary modes and those under 50 cm⁻¹ raised to that, which understates the entropy of what is loosely bound.", "°C": [200, 300, 400], "rev-vdW-DF2_zero_point_change_on_adsorbing_eV": 0.03, "free_energy_of_adsorption_at_10_Pa_eV": {"rev-vdW-DF2": [-0.24, 0.01, 0.26], "r²SCAN+rVV10": [-0.58, -0.33, -0.08], "optB88-vdW": [-0.24, 0.01, 0.25], "RPBE": [0.48, 0.73, 0.97]}, "log10_rate_constant_per_s": {"rev-vdW-DF2": [1.4, 4.0, 5.8], "r²SCAN+rVV10": [-2.2, 1.0, 3.2], "optB88-vdW": [1.4, 4.0, 5.8], "RPBE": [9.0, 10.3, 11.1], "range": [11.2, 9.3, 7.9], "range_without_RPBE": [3.6, 3.0, 2.6]}}, "in_rev-vdW-DF2": {"bonded": "F to 1 Mo; P to 2 Mo", "bonds_to_the_slab_Å": {"F1–Mo(s)": [2.46], "P2–Mo(s)": [2.31, 3.12]}, "own_bonds_Å": {"F1–P2": 1.67, "P2–F3": 1.59, "P2–F4": 1.6}, "bader_charge_e": -0.38, "bader_charges_e": {"F1": -0.8, "P2": 2.03, "F3": -0.8, "F4": -0.81}, "work_function_eV": {"clean": 4.15, "with_it": 4.41}, "d_band_centre_of_the_bonded_atoms_when_clean_eV": -0.3, "largest_move_of_a_slab_atom_Å": 0.13, "wavenumbers_cm-1": "25 56 69 162 183 201 311 350 470 606 767 779", "poses_and_their_eV_above_it_on_the_structures_mesh": [["F to 1 Mo; P to 2 Mo", 0.0], ["P to 2 Mo; F to 1 Mo", 0.0], ["P to 1 Mo", 0.07]], "structure_Å": "F1 0.00 0.00 2.12; P2 -0.15 1.64 1.90; F3 0.77 1.97 3.16; F4 -1.54 1.80 2.67; Mo(s) 0.20 -0.58 -0.26; Mo(s) 0.20 2.36 -0.27"}, "doubts": ["Some of these results are doubtful; see the notes after them."], "notes_on_the_results": {"doubts": ["In DFT 1 of its 5 starts didn't stay whole, and the lowest of those became PF* + 2 F*, so this minimum may be a high and short-lived one, whose energy is no guide to how strongly the face binds it."]}, "run_times": ["a search for a fragment's poses with the learned potential PET-MAD (112 atoms): 1,470 s on 16 vCPUs (Intel Xeon).", "relaxations with a learned potential, and not DFT (112 atoms): 27 s on one shared H100.", "rev-vdW-DF2 relaxation of a slab, 6 runs (108 to 112 atoms): 56 to 589 s each on 16 vCPUs (AMD EPYC, Intel Xeon).", "rev-vdW-DF2 single point on a slab, with a search for lower electronic states, 4 runs (108 to 112 atoms): 31 to 1,795 s each on 16 vCPUs (AMD EPYC, Intel Xeon).", "r²SCAN+rVV10 single point on a slab, with a search for lower electronic states, 2 runs (108 to 112 atoms): 227 to 255 s each on 16 vCPUs (AMD EPYC).", "optB88-vdW single point on a slab, with a search for lower electronic states, 2 runs (108 to 112 atoms): 82 to 95 s each on 16 vCPUs (Intel Xeon).", "RPBE single point on a slab, with a search for lower electronic states, 2 runs (108 to 112 atoms): 67 to 122 s each on 16 vCPUs (AMD EPYC, Intel Xeon).", "rev-vdW-DF2 force constants of an adsorbate by finite differences in the DFT code (112 atoms): 526 s on 16 vCPUs (AMD EPYC)."]}